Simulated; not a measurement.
{"series": "Crystals in Pnma with 4 Pt, 4 Y and 4 X in the primitive cell: Hall coefficients", "what_changes": "the element X, and at times its site or the structure's type", "about": "These values are gathered from the members' own records, and the series may have further members that aren't given here. A pair of members is compared in the methods that have both. The methods disagree on it if two put it in opposite orders, each by more than any stated margin, and it's otherwise too close to tell if one is within that margin. Signs are counted likewise. A percentage is null where the mean size is within the margin. Agreement between methods doesn't show that they're right.", "quantities": [{"quantity": "the mean weak-field Hall coefficient at 295 K, for equal mean free paths, in 1e-10 m³/C", "methods_and_checks": ["Plane-wave PAW DFT, on perfect crystals at zero pressure, some of which may really be disordered, or stable only at another pressure or temperature. The main method is r²SCAN. Every method takes the main one's 0 K lattice. The transport is semiclassical, and the scattering isn't calculated: all states are assumed to have equal paths. The mean is a third of the Hall tensor's trace, and is negative for electrons. Our Hall coefficients missed their lab check, which was fixed beforehand for equal paths. In 15 nonmagnetic compounds at room temperature, two of them silicides and none an aluminide, the main method's differed from the measured ones by a median 59%, with one sign wrong, and 5 of 14 elements' signs were wrong too. For equal times the compounds' differed by 57%, with no sign wrong. With the phonons' own scattering they differed by 39%, with no sign wrong, in the 14 that gave a value. Most of the measurements are of films or were read off figures, and three doubtful ones were left out. Other studies of three of our worst misses, which we looked for only afterwards, differ from those used by up to tenfold and lie nearer to ours, so these figures may overstate our errors up to twofold."], "members": [{"member": "YPtAl (Pnma)", "note": "In HSE06 the program warned of a possible lower state, with a gap or unpaired spins, though true metals can get that warning too. None was searched for. The mean Hall coefficient's sign depends on the scattering: r²SCAN's for equal paths is the opposite of that for equal times, and so may be wrong. In r²SCAN its bands' parts of the mean Hall coefficient for equal paths nearly cancel, so unequal scattering could change even its sign.", "r²SCAN": -0.987, "PBEsol": -0.321, "LAK": -1.06, "HSE06": -0.892, "r²SCAN with spin–orbit coupling": -0.173}, {"member": "YPtSi (Pnma)", "note": "In HSE06 the program warned of a possible lower state, with a gap or unpaired spins, though true metals can get that warning too. None was searched for. For a field along at least one axis, the Hall coefficient's sign depends on the scattering. In r²SCAN its ρλ differs 2.2-fold between directions, so a polycrystal's Hall coefficient can lie far from this mean.", "r²SCAN": 1.93, "PBEsol": 1.91, "LAK": 1.98, "HSE06": 2.3, "r²SCAN with spin–orbit coupling": 2.04}, {"member": "YPtGe (Pnma)", "note": "In HSE06 the program warned of a possible lower state, with a gap or unpaired spins, though true metals can get that warning too. None was searched for. For a field along at least one axis, the Hall coefficient's sign depends on the scattering. In r²SCAN its ρλ differs 2-fold between directions, so a polycrystal's Hall coefficient can lie far from this mean.", "r²SCAN": 2.17, "PBEsol": 1.94, "LAK": 2.27, "HSE06": 2.41, "r²SCAN with spin–orbit coupling": 2.31}, {"member": "YPtSn (Pnma)", "note": "In HSE06 the program warned of a possible lower state, with a gap or unpaired spins, though true metals can get that warning too. None was searched for. For a field along at least one axis, the Hall coefficient's sign depends on the scattering. In r²SCAN its ρλ differs 2.1-fold between directions, so a polycrystal's Hall coefficient can lie far from this mean.", "r²SCAN": 2.16, "PBEsol": 1.94, "LAK": 2.21, "HSE06": 2.38, "r²SCAN with spin–orbit coupling": 2.33}], "agreement": {"margin": 0.05, "all methods": {"on_each_member's_sign": {"agree": 4, "disagree": 0}, "on_each_pair's_order": {"agree": 3, "disagree": 0, "too_close_to_tell": 3}}, "PBEsol against r²SCAN": {"on_each_member's_sign": {"agree": 4, "disagree": 0}, "on_each_pair's_order": {"agree": 3, "disagree": 0, "too_close_to_tell": 3}, "mean_difference": 0.049, "mean_absolute_difference_as_percent_of_the_mean_size": 15.7, "mean_absolute_difference_in_changes_between_members_as_percent_of_their_mean_size": 29.8}, "LAK against r²SCAN": {"on_each_member's_sign": {"agree": 4, "disagree": 0}, "on_each_pair's_order": {"agree": 5, "disagree": 0, "too_close_to_tell": 1}, "mean_difference": 0.0317, "mean_absolute_difference_as_percent_of_the_mean_size": 3.8, "mean_absolute_difference_in_changes_between_members_as_percent_of_their_mean_size": 5.3}, "HSE06 against r²SCAN": {"on_each_member's_sign": {"agree": 4, "disagree": 0}, "on_each_pair's_order": {"agree": 5, "disagree": 0, "too_close_to_tell": 1}, "mean_difference": 0.231, "mean_absolute_difference_as_percent_of_the_mean_size": 12.8, "mean_absolute_difference_in_changes_between_members_as_percent_of_their_mean_size": 8.7}, "r²SCAN with spin–orbit coupling against r²SCAN": {"on_each_member's_sign": {"agree": 4, "disagree": 0}, "on_each_pair's_order": {"agree": 5, "disagree": 0, "too_close_to_tell": 1}, "mean_difference": 0.309, "mean_absolute_difference_as_percent_of_the_mean_size": 17.0, "mean_absolute_difference_in_changes_between_members_as_percent_of_their_mean_size": 22.1}}}, {"quantity": "the mean weak-field Hall coefficient at 295 K, for equal relaxation times, in 1e-10 m³/C", "methods_and_checks": ["Plane-wave PAW DFT, on perfect crystals at zero pressure, some of which may really be disordered, or stable only at another pressure or temperature. The main method is r²SCAN. Every method takes the main one's 0 K lattice. The transport is semiclassical, and the scattering isn't calculated: all states are assumed to have equal times. The mean is a third of the Hall tensor's trace, and is negative for electrons. Our Hall coefficients missed their lab check, which was fixed beforehand for equal paths. In 15 nonmagnetic compounds at room temperature, two of them silicides and none an aluminide, the main method's differed from the measured ones by a median 59%, with one sign wrong, and 5 of 14 elements' signs were wrong too. For equal times the compounds' differed by 57%, with no sign wrong. With the phonons' own scattering they differed by 39%, with no sign wrong, in the 14 that gave a value. Most of the measurements are of films or were read off figures, and three doubtful ones were left out. Other studies of three of our worst misses, which we looked for only afterwards, differ from those used by up to tenfold and lie nearer to ours, so these figures may overstate our errors up to twofold."], "members": [{"member": "YPtAl (Pnma)", "note": "In HSE06 the program warned of a possible lower state, with a gap or unpaired spins, though true metals can get that warning too. None was searched for. The mean Hall coefficient's sign depends on the scattering: r²SCAN's for equal paths is the opposite of that for equal times, and so may be wrong. In r²SCAN its bands' parts of the mean Hall coefficient for equal paths nearly cancel, so unequal scattering could change even its sign.", "r²SCAN": 1.84, "PBEsol": 2.93, "LAK": 1.27, "HSE06": 2.48, "r²SCAN with spin–orbit coupling": 2.81}, {"member": "YPtSi (Pnma)", "note": "In HSE06 the program warned of a possible lower state, with a gap or unpaired spins, though true metals can get that warning too. None was searched for. For a field along at least one axis, the Hall coefficient's sign depends on the scattering. In r²SCAN its ρλ differs 2.2-fold between directions, so a polycrystal's Hall coefficient can lie far from this mean.", "r²SCAN": 3.88, "PBEsol": 3.77, "LAK": 3.85, "HSE06": 3.54, "r²SCAN with spin–orbit coupling": 3.32}, {"member": "YPtGe (Pnma)", "note": "In HSE06 the program warned of a possible lower state, with a gap or unpaired spins, though true metals can get that warning too. None was searched for. For a field along at least one axis, the Hall coefficient's sign depends on the scattering. In r²SCAN its ρλ differs 2-fold between directions, so a polycrystal's Hall coefficient can lie far from this mean.", "r²SCAN": 4.29, "PBEsol": 3.91, "LAK": 4.39, "HSE06": 4.26, "r²SCAN with spin–orbit coupling": 4.27}, {"member": "YPtSn (Pnma)", "note": "In HSE06 the program warned of a possible lower state, with a gap or unpaired spins, though true metals can get that warning too. None was searched for. For a field along at least one axis, the Hall coefficient's sign depends on the scattering. In r²SCAN its ρλ differs 2.1-fold between directions, so a polycrystal's Hall coefficient can lie far from this mean.", "r²SCAN": 4.52, "PBEsol": 4.13, "LAK": 4.69, "HSE06": 4.46, "r²SCAN with spin–orbit coupling": 4.42}], "agreement": {"margin": 0.05, "all methods": {"on_each_member's_sign": {"agree": 4, "disagree": 0}, "on_each_pair's_order": {"agree": 6, "disagree": 0}}, "PBEsol against r²SCAN": {"on_each_member's_sign": {"agree": 4, "disagree": 0}, "on_each_pair's_order": {"agree": 6, "disagree": 0}, "mean_difference": 0.0525, "mean_absolute_difference_as_percent_of_the_mean_size": 13.6, "mean_absolute_difference_in_changes_between_members_as_percent_of_their_mean_size": 55.7}, "LAK against r²SCAN": {"on_each_member's_sign": {"agree": 4, "disagree": 0}, "on_each_pair's_order": {"agree": 6, "disagree": 0}, "mean_difference": -0.0825, "mean_absolute_difference_as_percent_of_the_mean_size": 6.0, "mean_absolute_difference_in_changes_between_members_as_percent_of_their_mean_size": 27.8}, "HSE06 against r²SCAN": {"on_each_member's_sign": {"agree": 4, "disagree": 0}, "on_each_pair's_order": {"agree": 6, "disagree": 0}, "mean_difference": 0.0525, "mean_absolute_difference_as_percent_of_the_mean_size": 7.4, "mean_absolute_difference_in_changes_between_members_as_percent_of_their_mean_size": 35.1}, "r²SCAN with spin–orbit coupling against r²SCAN": {"on_each_member's_sign": {"agree": 4, "disagree": 0}, "on_each_pair's_order": {"agree": 6, "disagree": 0}, "mean_difference": 0.0725, "mean_absolute_difference_as_percent_of_the_mean_size": 11.4, "mean_absolute_difference_in_changes_between_members_as_percent_of_their_mean_size": 55.3}}}, {"quantity": "the transverse magnetoresistance at 295 K, in 10 T and for a path of 10 nm, in %", "methods_and_checks": ["Plane-wave PAW DFT, on perfect crystals at zero pressure, some of which may really be disordered, or stable only at another pressure or temperature. The main method is r²SCAN. Every method takes the main one's 0 K lattice. The transport is semiclassical, and the scattering isn't calculated: all states are assumed to have equal paths. It's a mean over three axes at right angles, and has no lab check."], "members": [{"member": "YPtAl (Pnma)", "note": "In HSE06 the program warned of a possible lower state, with a gap or unpaired spins, though true metals can get that warning too. None was searched for.", "r²SCAN": 2.1, "PBEsol": 2.2, "LAK": 2.0, "HSE06": 2.2, "r²SCAN with spin–orbit coupling": 2.3}, {"member": "YPtSi (Pnma)", "note": "In HSE06 the program warned of a possible lower state, with a gap or unpaired spins, though true metals can get that warning too. None was searched for.", "r²SCAN": 2.4, "PBEsol": 2.4, "LAK": 2.5, "HSE06": 2.5, "r²SCAN with spin–orbit coupling": 2.9}, {"member": "YPtGe (Pnma)", "note": "In HSE06 the program warned of a possible lower state, with a gap or unpaired spins, though true metals can get that warning too. None was searched for.", "r²SCAN": 2.3, "PBEsol": 2.3, "LAK": 2.4, "HSE06": 2.3, "r²SCAN with spin–orbit coupling": 3.2}, {"member": "YPtSn (Pnma)", "note": "In HSE06 the program warned of a possible lower state, with a gap or unpaired spins, though true metals can get that warning too. None was searched for.", "r²SCAN": 2.4, "PBEsol": 2.4, "LAK": 2.4, "HSE06": 2.4, "r²SCAN with spin–orbit coupling": 3.2}], "agreement": {"margin": 0.01, "all methods": {"on_each_member's_sign": {"agree": 4, "disagree": 0}, "on_each_pair's_order": {"agree": 3, "disagree": 2, "too_close_to_tell": 1}}, "PBEsol against r²SCAN": {"on_each_member's_sign": {"agree": 4, "disagree": 0}, "on_each_pair's_order": {"agree": 5, "disagree": 0, "too_close_to_tell": 1}, "mean_difference": 0.025, "mean_absolute_difference_as_percent_of_the_mean_size": 1.1, "mean_absolute_difference_in_changes_between_members_as_percent_of_their_mean_size": 30.0}, "LAK against r²SCAN": {"on_each_member's_sign": {"agree": 4, "disagree": 0}, "on_each_pair's_order": {"agree": 4, "disagree": 0, "too_close_to_tell": 2}, "mean_difference": 0.025, "mean_absolute_difference_as_percent_of_the_mean_size": 3.3, "mean_absolute_difference_in_changes_between_members_as_percent_of_their_mean_size": 70.0}, "HSE06 against r²SCAN": {"on_each_member's_sign": {"agree": 4, "disagree": 0}, "on_each_pair's_order": {"agree": 5, "disagree": 0, "too_close_to_tell": 1}, "mean_difference": 0.05, "mean_absolute_difference_as_percent_of_the_mean_size": 2.2, "mean_absolute_difference_in_changes_between_members_as_percent_of_their_mean_size": 40.0}, "r²SCAN with spin–orbit coupling against r²SCAN": {"on_each_member's_sign": {"agree": 4, "disagree": 0}, "on_each_pair's_order": {"agree": 3, "disagree": 1, "too_close_to_tell": 2}, "mean_difference": 0.6, "mean_absolute_difference_as_percent_of_the_mean_size": 26.1, "mean_absolute_difference_in_changes_between_members_as_percent_of_their_mean_size": 240.0}}}]}